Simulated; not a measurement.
{"formula": "Ba5IrBr5", "space_group": "C2/m", "property": "Bader charges", "method": {"name": "r²SCAN+rVV10, with Bader's analysis of the density", "program": "our DFT code", "known_error": "In our tests on over 100 crystals, our DFT code's and VASP's mean charges of an element differed by 0.01 e in the median, and by about 0.3 e at most, in perchlorates, where our DFT code's match a calculation with all the electrons."}, "notes": ["Sites are numbered by element in the order of the structure's list, and are given only where an element's atoms differ by 0.05 e or more.", "A Bader charge is not an oxidation state: in a salt it's usually smaller, and in an alloy it also counts how the atoms share the space.", "Our own script averages the atoms' charges, and gives any maximum of the density on a bond between two like atoms of a non-metal or metalloid to those atoms.", "The values leave out spin–orbit coupling.", "The remaining notes are on the crystal's structure and ground state.", "r²SCAN+rVV10 can choose the wrong magnetic order, or give one to a crystal that really has none."], "caution": "The crystal's structure or ground state is in some doubt; see the notes after the results.", "values": {"mean_charges_e": {"Ba": 1.31, "Ir": -2.36, "Br": -0.83}, "charges_of_unlike_sites_e": {"Ba1": 1.29, "Ba2": 1.37, "Ba3": 1.25}, "mean_basin_volumes_Å3": {"Ba": 30.2, "Ir": 49.0, "Br": 44.0}}, "structure": {"cell": {"a": 15.113, "b": 6.557, "c": 9.282, "beta": 107.27}, "sites": [["Ba", "2a", 0, 0, 0], ["Ba", "4i", 0.3481, 0, 0.6883], ["Ba", "4i", 0.3629, 0, 0.1515], ["Ir", "2b", 0, 0.5, 0], ["Br", "2d", 0, 0.5, 0.5], ["Br", "4i", 0.177, 0, 0.844], ["Br", "4i", 0.1914, 0, 0.3331]], "relaxed_in": "r²SCAN+rVV10", "starting_structure": "a calculated one from the Alexandria database"}, "ground_state": {"method": "r²SCAN+rVV10", "program": "our DFT code", "energy_above_hull_meV_per_atom": 37, "magnetic_order": "antiferromagnetic"}, "notes_on_the_results": {"notes": ["The basins leave out 4% of the cell, where the density is under 0.001 electrons per bohr³.", "The remaining notes are on the crystal's structure and ground state.", "In its magnetic order, a distortion shifts atoms by up to 0.01 Å, which is averaged out in the structure that is given.", "In r²SCAN+rVV10, a gap as narrow as this crystal's is often half the real one, or less."]}, "run_times": {"this_property": ["Our DFT code, r²SCAN+rVV10 single point with Bader charges (22 atoms, 60 k-points, spin-polarised): 2.7 min on 16 vCPUs (Intel Xeon)."]}}